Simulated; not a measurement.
{"formula": "RbCdF3", "space_group": "Pm-3m", "property": "electronic permittivity and Born charges", "method": {"name": "HSE06 perturbation theory, with the ions held, on the structure from r²SCAN", "program": "dft", "known_error": "In our tests of HSE06 on 19 crystals without moments, the electronic permittivity was typically 2% from the measured one, and at worst 35% too low."}, "notes": ["The indices and the reflectance, at normal incidence, hold well below the gap and above the vibrations, and the polarisability is by Clausius and Mossotti's relation.", "Tensors have x along a and y in the plane of a and b, and a Born tensor is that of the atom at its site's listed position, with a row for each direction of the field.", "The structure's stability wasn't tested in HSE06.", "The remaining notes are on the crystal's structure and ground state.", "The gap of a halide in r²SCAN is typically 25 to 35% too narrow, by our tests."], "values": {"electronic_permittivity": 2.22, "refractive_index": 1.49, "principal_refractive_indices": [1.49, 1.49, 1.49], "birefringence": 0.0, "reflectance_below_the_gap": 0.039, "electronic_polarisability_Å3_per_formula_unit": 5.94, "electronic_permittivity_tensor": [[2.22, 0, 0], [0, 2.22, 0], [0, 0, 2.22]], "born_charges_e": [{"site": "Rb", "mean": 1.23}, {"site": "Cd", "mean": 2.38}, {"site": "F", "mean": -1.2, "tensor": [[-1.74, 0, 0], [0, -0.93, 0], [0, 0, -0.93]]}]}, "structure": {"cell": {"a": 4.415}, "sites": [["Rb", "1a", 0, 0, 0], ["Cd", "1b", 0.5, 0.5, 0.5], ["F", "3c", 0, 0.5, 0.5]], "relaxed_in": "r²SCAN", "starting_structure": "a calculated one from the Materials Project"}, "ground_state": {"method": "r²SCAN", "program": "dft", "energy_above_hull_meV_per_atom": 0, "magnetic_order": "none"}, "run_times": {"this_property": ["HSE06 single point (5 atoms, 32 k-points): 7 s on 16 vCPUs (AMD EPYC).", "HSE06 DFPT permittivity and Born charges with their ground state (5 atoms, 32 k-points, further k-points of its own for the field's response): 9 s on 16 vCPUs (AMD EPYC).", "Together these used 4.3 vCPU-minutes."]}}